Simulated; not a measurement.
{"formula": "SrNbIr2Al", "space_group": "I-4m2", "property": "electric field gradients and quadrupole couplings", "method": {"name": "r²SCAN", "program": "dft", "known_error": "These runs use's own PAW data, which differ from the ground state's."}, "notes": ["The gradients are for atoms at rest. Vzz is the tensor's principal value of largest size. A coupling is the size of eQVzz/h, for the isotope's tabulated quadrupole moment Q (Stone, IAEA, INDC(NDS)-0833, 2021).", "Spin–orbit coupling is left out, which can move the gradients at and beside Ir. In our tests it moved some heavy elements' by next to nothing, and Bi's in Bi₂Se₃ by over half."], "caution": "Some of these results are doubtful; see the notes after them.", "values": {"sites": {"Sr": {"Vzz_1e21_V_per_m2": 5.29, "asymmetry": 0.0, "isotope": "87Sr", "quadrupole_coupling_size_MHz": 39.0, "highest_NQR_line_MHz": 6.51}, "Nb": {"Vzz_1e21_V_per_m2": 4.25, "asymmetry": 0.0, "isotope": "93Nb", "quadrupole_coupling_size_MHz": 32.9, "highest_NQR_line_MHz": 5.48}, "Ir": {"Vzz_1e21_V_per_m2": 17.4, "asymmetry": 0.94, "Vzz_axis": "at right angles to c", "isotope": "191Ir", "quadrupole_coupling_size_MHz": 344, "highest_NQR_line_MHz": 196}, "Al": {"Vzz_1e21_V_per_m2": 0.65, "asymmetry": 0.0, "isotope": "27Al", "quadrupole_coupling_size_MHz": 2.32, "highest_NQR_line_MHz": 0.695}}}, "structure": {"cell": {"a": 4.256, "c": 11.075}, "sites": [["Sr", "2a", 0, 0, 0], ["Nb", "2c", 0, 0.5, 0.25], ["Ir", "4e", 0, 0, 0.3817], ["Al", "2d", 0, 0.5, 0.75]], "relaxed_in": "r²SCAN", "starting_structure": "a calculated one from the Alexandria database"}, "ground_state": {"method": "r²SCAN", "program": "dft", "energy_above_hull_meV_per_atom": 55, "magnetic_order": "none"}, "notes_on_the_results": {"notes": ["By Löwdin's projections in the DFT code, Ir's d orbitals hold 8.04 electrons, and dxy + dx²−y² − (dxz + dyz)/2 − dz² is +0.03, with z along the axis of Vzz. These counts move charge from anions to cations, so they compare only between sites with like neighbours, and to about 0.03 electron. A positive imbalance makes Vzz more positive, but uneven p orbitals, which aren't counted, often outweigh it.", "The gradient at Ir is less sure than the known error says.", "At Sr, Nb and Al, a coarser mesh of k-points may change the gradient by up to a quarter, or by 0.04 × 10²¹ V/m² where it is small.", "Where the asymmetry is near 1, Vzz's sign and axis say little."]}, "run_times": {"this_property": ["r²SCAN single point with electric field gradients (5 atoms, 4,000 k-points): 2.8 min on 4 vCPUs (Intel Xeon).", "r²SCAN single point with electric field gradients on a coarser k-mesh as a check (5 atoms, 1,944 k-points): 40 s on 4 vCPUs (Intel Xeon).", "r²SCAN single point (5 atoms, 864 k-points): 19 s on 4 vCPUs (AMD EPYC).", "Together these used 15 vCPU-minutes."]}}